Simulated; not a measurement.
{"formula": "Sc3N2", "space_group": "P-3m1", "property": "Raman spectrum", "method": {"name": "harmonic modes at Γ, from force constants by perturbation theory in r²SCAN", "program": "The DFT code, with our own scripts for the modes and their symmetries", "known_error": "In our tests on 8 metals, half of 23 measured Raman lines were met within 2.1%, but three were 13 to 15% off."}, "notes": ["Only a few kinds of bond are examined in naming a mode's motion, so it may also stretch others.", "The lines' areas aren't calculated.", "The k-points can move a metal's low modes far: in our tests a denser mesh raised one by half in one metal, and made a large imaginary one real in another."], "caution": "Some of these results are doubtful; see the notes after them.", "structure": {"cell": {"a": 3.211, "c": 7.921}, "sites": [["Sc", "1a", 0, 0, 0], ["Sc", "2d", "1/3", "2/3", 0.3133], ["N", "2d", "1/3", "2/3", 0.8304]], "relaxed_in": "r²SCAN", "starting_structure": "a calculated one from the Alexandria database"}, "values": {"lines_allowed_by_symmetry": 4, "strongest_line_cm-1": null, "strongest_line_percent_of_area": null, "strongest_line_efficiency_1e-9_per_cm_per_sr": null, "total_efficiency_1e-9_per_cm_per_sr": null, "lines": [{"frequency_cm-1": 152, "symmetry": "Eg", "kinetic_energy_and_motion": "Sc 90%"}, {"frequency_cm-1": 271, "symmetry": "A1g", "kinetic_energy_and_motion": "Sc 91%"}, {"frequency_cm-1": 477, "symmetry": "Eg", "kinetic_energy_and_motion": "N 90%; stretches Sc–N"}, {"frequency_cm-1": 541, "symmetry": "A1g", "kinetic_energy_and_motion": "N 91%; stretches Sc–N"}], "optical_modes_by_where_symmetry_allows_them": {"Raman": "2A1g + 2Eg", "infrared": "2A2u + 2Eu"}}, "ground_state": {"method": "r²SCAN", "program": "dft", "energy_above_hull_meV_per_atom": 13, "magnetic_order": "none"}, "notes_on_the_results": {"notes": ["In r²SCAN the crystal has no gap, so any laser would be in resonance.", "A separate calculation of its harmonic spectrum, by frozen waves, found no imaginary mode at its own wavevectors."]}, "run_times": {"this_property": ["r²SCAN DFPT Γ-point phonons with their ground state (5 atoms, 1,125 k-points): 45 s on 16 vCPUs (AMD EPYC)."]}}